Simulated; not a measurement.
{"formula": "K4LaCe3S8", "space_group": "R-3m", "property": "Bader charges", "method": {"name": "r²SCAN+rVV10, with Bader's analysis of the density", "program": "our DFT code", "known_error": "In our tests on over 100 crystals, our DFT code's and VASP's mean charges of an element differed by 0.01 e in the median, and by about 0.3 e at most, in perchlorates, where our DFT code's match a calculation with all the electrons."}, "notes": ["A Bader charge is not an oxidation state: in a salt it's usually smaller, and in an alloy it also counts how the atoms share the space.", "Our own script averages the atoms' charges, and gives any maximum of the density on a bond between two like atoms of a non-metal or metalloid to those atoms.", "The remaining notes are on the crystal's structure and ground state.", "r²SCAN leaves the 4f electron of trivalent Ce at the Fermi level, which can make an insulator a metal. A partly filled 4f shell has several states in r²SCAN, and a calculation can end in one that is up to 0.1 eV per atom above the lowest.", "r²SCAN+rVV10 can choose the wrong magnetic order, or give one to a crystal that really has none."], "caution": "The crystal's structure or ground state is in some doubt; see the notes after the results.", "structure": {"cell": {"a": 8.465, "c": 21.76}, "sites": [["K", "3a", 0, 0, 0], ["K", "9e", 0.5, 0, 0], ["La", "3b", 0, 0, 0.5], ["Ce", "9d", 0.5, 0, 0.5], ["S", "6c", 0, 0, 0.2366], ["S", "18h", 0.1654, 0.8346, 0.0964]], "relaxed_in": "r²SCAN+rVV10", "starting_structure": "a calculated one from the Alexandria database"}, "values": {"mean_charges_e": {"K": 0.81, "La": 1.92, "Ce": 1.88, "S": -1.35}, "mean_basin_volumes_Å3": {"K": 21.3, "La": 21.3, "Ce": 20.7, "S": 35.2}}, "ground_state": {"method": "r²SCAN+rVV10", "program": "our DFT code", "energy_above_hull_meV_per_atom": 0, "magnetic_order": "ferromagnetic", "kind_of_order_is_decided_in_this_method": false}, "notes_on_the_results": {"notes": ["The remaining notes are on the crystal's structure and ground state.", "The magnetic order is undecided, since the lowest states are too close to rank with confidence.", "Beside the open 4f shell of trivalent Ce, the gap in r²SCAN+rVV10 usually opens at the 4f levels, and one of this size was typically a third of HSE06's in our tests."]}, "run_times": {"this_property": ["Our DFT code, r²SCAN+rVV10 single point with Bader charges (16 atoms, 108 k-points, spin-polarised): 2.0 min on 16 vCPUs (Intel Xeon)."]}}